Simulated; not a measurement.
{"material": "amorphous Co₇₈Hf₁₄Nb₈", "nominal_atomic_percent": {"Co": 78.0, "Hf": 14.0, "Nb": 8.0}, "how_its_cells_were_made": "The learned potential PET-OMat-S 1.0 cooled 4 melts of about 100 atoms (starting temperature 2000 to 2200 K) at 16 to 17 K/ps, with its pressure corrected to DFT's, to 45% of their starting temperature, and then to 300 K in a few ps. VASP, in r²SCAN at one k-point, with collinear spin from a ferromagnetic start, then relaxed each glass's atoms and volume at 0 K. So fast a quench leaves more disorder than a real glass has, and the composition may really crystallise or unmix.", "cell": "Number 2 of 4. One cell's values scatter about the glass's.", "atoms_in_the_cell": {"Co": 78, "Hf": 14, "Nb": 8}, "structure": {"method": "A learned potential's quench, relaxed in r²SCAN by VASP.", "cubic_cell_side_angstrom": 10.843, "positions_angstrom": {"Co": [[3.1, 3.15, 9.79], [4.89, 2.22, 0.5], [9.64, 3.84, 0.63], [2.27, 2.1, 0.78], [0.53, 9.49, 4.34], [10.6, 1.39, 0.82], [4.69, 6.55, 8.37], [4.44, 3.79, 5.0], [2.27, 3.23, 5.78], [5.5, 2.48, 8.98], [9.06, 1.86, 10.12], [6.85, 0.66, 10.05], [0.11, 7.81, 2.6], [7.88, 2.49, 8.26], [3.32, 2.37, 3.03], [4.16, 1.57, 6.8], [10.33, 9.02, 8.37], [5.0, 6.21, 1.71], [9.35, 3.39, 4.68], [8.33, 4.18, 6.69], [0.58, 10.63, 6.55], [0.74, 2.92, 4.13], [1.25, 4.1, 8.13], [8.57, 5.59, 4.84], [5.83, 1.02, 2.31], [4.56, 10.48, 3.61], [7.63, 2.48, 1.29], [2.8, 10.29, 7.26], [6.47, 8.58, 6.7], [4.08, 6.24, 3.88], [1.41, 6.69, 4.33], [10.61, 10.1, 1.88], [6.92, 3.84, 4.74], [0.98, 3.72, 1.82], [3.82, 7.96, 6.74], [1.44, 10.71, 0.21], [8.83, 6.75, 2.8], [5.44, 10.21, 0.64], [3.25, 9.11, 0.25], [7.68, 7.79, 4.81], [3.51, 0.3, 1.62], [7.15, 3.51, 10.33], [9.07, 7.55, 9.81], [9.07, 8.37, 1.16], [9.6, 10.23, 10.37], [6.58, 6.09, 3.42], [5.32, 7.72, 0.12], [2.04, 1.81, 7.73], [0.71, 2.39, 9.78], [1.97, 9.54, 2.34], [7.6, 1.96, 3.56], [5.39, 8.22, 4.57], [6.95, 10.43, 4.41], [8.02, 1.75, 5.89], [5.52, 1.59, 4.78], [7.28, 8.97, 10.68], [2.41, 4.54, 3.75], [0.67, 0.15, 8.87], [9.06, 9.13, 3.45], [2.19, 8.85, 8.91], [10.07, 7.39, 4.79], [3.3, 4.24, 1.31], [10.61, 5.2, 3.2], [1.25, 1.04, 2.65], [6.87, 7.03, 9.05], [2.95, 5.86, 5.91], [10.33, 6.08, 0.79], [0.17, 6.6, 8.78], [4.67, 10.12, 5.93], [6.73, 4.79, 8.39], [8.3, 4.36, 2.75], [4.21, 8.51, 2.28], [9.16, 0.43, 8.23], [9.79, 2.59, 2.53], [6.12, 3.1, 6.71], [3.15, 6.94, 10.21], [2.33, 6.41, 8.09], [7.87, 9.31, 8.54]], "Hf": [[10.49, 2.23, 6.94], [5.6, 3.79, 2.51], [2.32, 6.65, 1.89], [3.55, 0.7, 9.58], [5.88, 5.96, 6.02], [3.89, 4.12, 7.66], [9.49, 4.53, 9.07], [5.0, 9.06, 8.84], [7.56, 5.92, 0.64], [8.96, 9.72, 6.14], [8.76, 6.91, 7.2], [9.91, 0.74, 4.16], [0.26, 5.11, 6.02], [6.45, 0.46, 7.37]], "Nb": [[1.49, 4.97, 10.38], [8.13, 0.09, 1.58], [0.57, 8.26, 10.81], [2.36, 0.76, 4.97], [2.91, 8.64, 4.55], [6.69, 8.53, 2.43], [4.95, 4.89, 10.36], [0.95, 8.08, 6.64]]}}, "density": {"method": "The volume that VASP's r²SCAN gave after the learned potential's quench.", "known_error": "Against 31 measured amorphous metals it was 3% high on average, and its root-mean-square error in a change was 9%.", "g_per_cm3": 10.2}}